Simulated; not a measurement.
{"formula": "Sc4AuC2Bi", "space_group": "P-6m2", "property": "electric field gradients and quadrupole couplings", "method": {"name": "r²SCAN", "program": "dft", "known_error": "These runs use the DFT code's usual PAW data, as the ground state did."}, "notes": ["Spin–orbit coupling is left out, which can move the gradients at and beside Au and Bi. In our tests it moved some heavy elements' by next to nothing, and Bi's in Bi₂Se₃ by over half.", "The gradients are those of the magnetic state, whose order, uneven filling of the orbitals or slight distortion can give a site a gradient or an asymmetry that the structure's symmetry forbids. Where it makes a site's atoms differ, the largest is given. An NQR line leaves out the hyperfine field of that order, which would split it."], "caution": "Some of these results are doubtful; see the notes after them.", "structure": {"cell": {"a": 3.43, "c": 13.98}, "sites": [["Sc", "2g", 0, 0, 0.3197], ["Sc", "2h", "1/3", "2/3", 0.1494], ["Au", "1a", 0, 0, 0], ["C", "2i", "2/3", "1/3", 0.2388], ["Bi", "1d", "1/3", "2/3", 0.5]], "relaxed_in": "r²SCAN", "starting_structure": "a calculated one from the Open Quantum Materials Database"}, "values": {"sites": {"Sc1": {"Vzz_1e21_V_per_m2": 2.44, "asymmetry": 0.0, "isotope": "45Sc", "quadrupole_coupling_size_MHz": 13.0, "highest_NQR_line_MHz": 2.78}, "Sc2": {"Vzz_1e21_V_per_m2": 1.12, "asymmetry": 0.0, "isotope": "45Sc", "quadrupole_coupling_size_MHz": 5.97, "highest_NQR_line_MHz": 1.28}, "Au": {"Vzz_1e21_V_per_m2": 2.09, "asymmetry": 0.0, "isotope": "197Au", "quadrupole_coupling_size_MHz": 27.7, "highest_NQR_line_MHz": 13.8}, "C": {"Vzz_1e21_V_per_m2": 0.57, "asymmetry": 0.0}, "Bi": {"Vzz_1e21_V_per_m2": -78.8, "asymmetry": 0.0, "Vzz_axis": "along c", "isotope": "209Bi", "quadrupole_coupling_size_MHz": 804, "highest_NQR_line_MHz": 134}}}, "ground_state": {"method": "r²SCAN", "program": "dft", "energy_above_hull_meV_per_atom": 15, "magnetic_order": "ferromagnetic", "kind_of_order_is_decided_in_this_method": false}, "notes_on_the_results": {"notes": ["The gradients are for atoms at rest. Vzz is the tensor's principal value of largest size. A coupling is the size of eQVzz/h, for the isotope's tabulated quadrupole moment Q (Stone, IAEA, INDC(NDS)-0833, 2021, and for Bi arXiv:2503.19488). A site's number counts its element's sites in the structure's order.", "By Löwdin's projections in the DFT code, Bi's p orbital along the axis of Vzz holds 1.47 electrons, and the two across it 1.07 each on average. These counts move charge from anions to cations, so they compare only between sites with like neighbours, and to about 0.03 electron. In our tests such counts followed large changes of a gradient, but not always those of about 10%.", "The gradient at Au is less sure than the known error says. Those of linear gold(I) were 11 to 38% too small, and those of square-planar gold(III) up to 1.9 mm/s off, most of all where the measured one is near zero.", "At Sc1, Sc2, Au and C, a coarser mesh of k-points may change the gradient by up to a quarter, or by 0.04 × 10²¹ V/m² where it is small.", "The remaining notes are on the crystal's structure and ground state.", "The magnetic order is undecided, since a rougher run with opposed spins, which are slight within the atomic spheres, ended near or below parallel spins and wasn't followed up. DFT often gives a metal weak moments that the real one lacks, so this one's may not be real."]}, "run_times": {"this_property": ["r²SCAN single point with electric field gradients (8 atoms, 3,456 k-points, spin-polarised): 5.6 min on 4 vCPUs (Intel Xeon).", "r²SCAN single point with electric field gradients on a coarser k-mesh as a check (8 atoms, 1,805 k-points, spin-polarised): 4.6 min on 4 vCPUs (Intel Xeon).", "r²SCAN single point (8 atoms, 784 k-points, spin-polarised): 72 s on 4 vCPUs (AMD EPYC).", "Together these used 45 vCPU-minutes."]}}